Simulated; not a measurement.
{"formula": "ScNbFe4", "space_group": "F-43m", "property": "band gap", "method": {"name": "HSE06, without phonons or spin–orbit coupling", "program": "dft", "known_error": "In our tests HSE06 closed several narrow gaps, of up to 0.3 eV, and an optical one of 0.75 eV. A zero can also be false where the real crystal has a lower symmetry."}, "notes": ["The remaining notes are on the crystal's structure and ground state.", "r²SCAN puts the magnetic metals Cr, Fe and Co too low in energy beside many of their compounds, so one that has been made can seem unstable, most of all where that element is among its competing phases.", "r²SCAN can give a metal moments that are too large, or that the real one lacks, and can choose the wrong order."], "values": {"band_gap_eV": 0.0}, "structure": {"cell": {"a": 6.966}, "sites": [["Sc", "4a", 0, 0, 0], ["Nb", "4c", 0.25, 0.25, 0.25], ["Fe", "16e", 0.6251, 0.6251, 0.6251]], "relaxed_in": "r²SCAN", "starting_structure": "a calculated one from the Open Quantum Materials Database"}, "ground_state": {"method": "r²SCAN", "program": "dft", "energy_above_hull_meV_per_atom": 7, "band_gap_eV": 0.0, "magnetic_order": "ferrimagnetic"}, "notes_on_the_results": {"notes": ["Neither spin has a gap at the Fermi level in HSE06."]}, "run_times": {"this_property": ["HSE06 single point with band energies (6 atoms, 6×6×6 k-mesh, bands at 6 k-points, spin-polarised): 2.9 min on 16 vCPUs (AMD EPYC).", "HSE06 single point (6 atoms, 6×6×6 k-mesh, spin-polarised): 33 s on 16 vCPUs (AMD EPYC).", "Together these used 56 vCPU-minutes."]}}